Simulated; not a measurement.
{"formula": "BaPuF5", "space_group": "P4/mmm", "property": "relaxed structure and formation energy", "method": {"name": "r²SCAN", "program": "dft", "known_error": "On compounds of Pa to Cm in our tests, with or without rVV10, it missed over 50 measured formation enthalpies by 0.07 to 0.08 eV per atom and 147 volumes by 2.2% on average."}, "notes": ["A learned potential took the relaxation's first steps, and DFT finished it. No distortion of lower symmetry was looked for, except any that an order of spins or orbitals brings, so the crystal may be unstable against one.", "The values with spin–orbit coupling rest on a further run, with no atom moved and the spins started along c. All the others leave it out. With Pa to Cm we haven't tested the coupling's effect on the formation energy against measurement, and it can differ much between functionals and between programs.", "The hull is built from a list of measured and predicted phases of these elements, in the same method. Most of those were relaxed by a learned potential and then loosely by DFT, which in a few left the potential's cell as it was.", "In our tests the cohesive energies of Th to Cm missed by up to 1 eV per atom.", "The density takes Pu's mass number as 244.", "A label such as F1 counts that element's sites, in the structure's order.", "The formation energy is relative to bcc Ba, distorted δ-Pu (not its usual form, antiferromagnetic in r²SCAN, unlike the real metal) and F₂ molecules.", "Our list of phases has no other structure of this formula, so none was compared.", "A partly filled 5f shell has several states in r²SCAN, and a calculation can end in one that is up to 0.1 eV per atom above the lowest, with another gap and another ranking of the magnetic orders.", "The moments on plutonium are the spins alone, without the orbital moment, which opposes the spin and is usually as large or larger. The real moments on plutonium, and their order, may be quite different, or they may vanish. With five 5f electrons plutonium's real moment is about 1 μB at most, and with six it is zero, so a larger spin here doesn't mean a larger real moment.", "Plutonium has no stable isotope, so this crystal is radioactive.", "Its gap is called direct or indirect in the zone of the magnetic cell, which is twice as large as the crystal's primitive cell and folds its bands. r²SCAN puts the filled 5f levels of plutonium too high and the empty ones too low, so the real gap may be much wider than r²SCAN's, as it was by 1.5 to 2 eV in our tests of three dioxides.", "Its two gaps alone don't show whether spin–orbit coupling has inverted the bands.", "With spin–orbit coupling a gap in r²SCAN is usually too narrow, unless the bands are inverted, so it needn't be nearer the real one than the gap without.", "r²SCAN can choose the wrong magnetic order, or give one to a crystal that really has none."], "values": {"formation_energy_eV_per_atom": -4.181, "energy_above_hull_meV_per_atom": 8, "cohesive_energy_eV_per_atom": 5.56, "band_gap_eV": 0.7, "gap_is_direct": true, "least_direct_gap_eV": 0.7, "density_g_per_cm3": 7.49, "volume_Å3_per_atom": 15.08, "magnetic_order": "antiferromagnetic", "kind_of_order_is_decided_in_this_method": true, "net_moment_μB_per_formula_unit": 0.0, "formation_energy_with_spin_orbit_eV_per_atom": -4.148, "band_gap_with_spin_orbit_eV": 0.17, "dimensions_of_bonding": 3, "is_polar": false, "nearest_neighbours_Å": {"Pu–F": 2.39, "Ba–F": 2.82, "F–F": 2.82}, "neighbours": {"Ba": "12 F (8 at 2.82 and 4 at 2.84 Å) [BaF₁₂ cuboctahedron]", "Pu": "8 F at 2.39 Å [PuF₈ cube]", "F1": "8 F at 2.82 Å and 4 Ba at 2.84 Å", "F2": "2 Pu at 2.39 Å (114° apart) and 2 Ba at 2.82 Å"}, "lowest_mixture_of_other_formulas": [{"formula": "PuF3", "space_group": "P6_3cm", "share_of_atoms": 0.571, "formation_energy_eV_per_atom": -4.194, "structure_is_by_analogy": true}, {"formula": "BaF2", "space_group": "Fm-3m", "share_of_atoms": 0.429, "formation_energy_eV_per_atom": -4.183, "structure_is_from": "the Materials Project"}], "energy_above_that_mixture_meV_per_atom": 8}, "structure": {"cell": {"a": 4.012, "c": 6.556}, "sites": [["Ba", "1a", 0, 0, 0], ["Pu", "1d", 0.5, 0.5, 0.5], ["F", "1c", 0.5, 0.5, 0], ["F", "4i", 0, 0.5, 0.3024]], "relaxed_in": "r²SCAN", "before_relaxation": {"source": "a calculated one from the Alexandria database", "space_group": "P4/mmm", "cell": {"a": 4.026, "c": 6.754}, "sites": [["Ba", "1a", 0, 0, 0], ["Pu", "1d", 0.5, 0.5, 0.5], ["F", "1c", 0.5, 0.5, 0], ["F", "4i", 0, 0.5, 0.3062]]}}, "notes_on_the_results": {"notes": ["Through its 12 F, Ba shares faces with 4 Ba, edges with 8 Pu, and corners with 4 Ba. Through its 8 F, Pu shares edges with 8 Ba and 4 Pu.", "The relaxed crystal is itself among the listed phases, one from Alexandria."]}, "run_times": {"relaxation_and_ground_state": ["The learned potential PET-OMat, first guess at the structure, which DFT may not use (7 atoms): 10 s on 4 vCPUs (Intel Xeon).", "r²SCAN single point, 12 runs (spin-polarised): from 11 s (7 atoms, 108 k-points, light settings) to 71 s (14 atoms, 192 k-points) on 4 vCPUs, summing to 5.5 min.", "r²SCAN relaxation (7 atoms, 150 k-points, spin-polarised, 7 steps): 49 s on 4 vCPUs (Intel Xeon).", "r²SCAN single point with band energies, 2 runs (14 atoms, 192 k-points, spin-polarised): 12 s (bands at 18 k-points) and 14 s (bands at 65 k-points) on 16 vCPUs (Intel Xeon).", "r²SCAN single point with band energies (14 atoms, 54 k-points, bands at 11 k-points, spin-polarised): 43 s on 4 vCPUs (Intel Xeon).", "r²SCAN+SOC single point with band energies, 2 runs (14 atoms, 54 k-points): 71 s (bands at 11 k-points) and 1.8 min (with a search for the band edges over many further k-points) on 16 vCPUs.", "Together these used 83 vCPU-minutes."]}}